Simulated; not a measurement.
{"formula": "C12H8ClNO2S2", "space_group": "P-1", "property": "electric field gradients and quadrupole couplings", "method": {"name": "r²SCAN+rVV10", "program": "dft", "known_error": "In our tests on 74 crystals, 83 quadrupole couplings of various elements lay typically 10% from the measured ones, and within 25% four times in five, though small ones can be far off."}, "notes": ["The gradients are for atoms at rest. Vzz is the tensor's principal value of largest size. A coupling is the size of eQVzz/h, for the isotope's tabulated quadrupole moment Q (Stone, IAEA, INDC(NDS)-0833, 2021). A site's number counts its element's sites in the structure's order.", "Our tests had no ²H, and no ¹⁴N in a molecule. Where water or a CH₃, NH₃ or NH₄ group turns, a measured coupling is an average, and can be far smaller."], "caution": "Some of these results are doubtful; see the notes after them.", "structure": {"cell": {"a": 6.868, "b": 7.743, "c": 11.32, "alpha": 81.56, "beta": 80.1, "gamma": 84.41}, "sites": [["C", "2i", 0.0136, 0.2128, 0.4052], ["C", "2i", 0.039, 0.2942, 0.6336], ["C", "2i", 0.1414, 0.6806, 0.4091], ["C", "2i", 0.1539, 0.721, 0.5237], ["C", "2i", 0.192, 0.1873, 0.4492], ["C", "2i", 0.2069, 0.2277, 0.5625], ["C", "2i", 0.229, 0.9055, 0.8813], ["C", "2i", 0.2394, 0.0597, 0.9264], ["C", "2i", 0.2411, 0.7461, 0.9564], ["C", "2i", 0.2605, 0.0529, 0.0473], ["C", "2i", 0.2674, 0.736, 0.078], ["C", "2i", 0.2746, 0.8947, 0.1212], ["H", "2i", 0.006, 0.1843, 0.3154], ["H", "2i", 0.0512, 0.3316, 0.7204], ["H", "2i", 0.2105, 0.9041, 0.7885], ["H", "2i", 0.231, 0.1846, 0.8697], ["H", "2i", 0.2687, 0.1727, 0.0845], ["H", "2i", 0.293, 0.6992, 0.5588], ["H", "2i", 0.2952, 0.8939, 0.2139], ["H", "2i", 0.3481, 0.2098, 0.5946], ["O", "2i", 0.2139, 0.5977, 0.7982], ["O", "2i", 0.2207, 0.4505, 0.9756], ["N", "2i", 0.2242, 0.5897, 0.906], ["S", "2i", 0.2888, 0.5324, 0.1723], ["S", "2i", 0.3664, 0.6002, 0.3251], ["Cl", "2i", 0.4026, 0.1096, 0.3578]], "relaxed_in": "r²SCAN+rVV10", "starting_structure": "a measured one from the Crystallography Open Database"}, "values": {"sites": {"C1": {"Vzz_1e21_V_per_m2": 2.49, "asymmetry": 0.16}, "C2": {"Vzz_1e21_V_per_m2": 2.53, "asymmetry": 0.21}, "C3": {"Vzz_1e21_V_per_m2": -2.54, "asymmetry": 0.11}, "C4": {"Vzz_1e21_V_per_m2": 2.51, "asymmetry": 0.17}, "C5": {"Vzz_1e21_V_per_m2": -3.51, "asymmetry": 0.84}, "C6": {"Vzz_1e21_V_per_m2": 2.5, "asymmetry": 0.17}, "C7": {"Vzz_1e21_V_per_m2": 3.14, "asymmetry": 0.38}, "C8": {"Vzz_1e21_V_per_m2": 2.99, "asymmetry": 0.05}, "C9": {"Vzz_1e21_V_per_m2": 2.51, "asymmetry": 0.84}, "C10": {"Vzz_1e21_V_per_m2": 3.73, "asymmetry": 0.02}, "C11": {"Vzz_1e21_V_per_m2": -2.48, "asymmetry": 0.59}, "C12": {"Vzz_1e21_V_per_m2": 2.7, "asymmetry": 0.45}, "H1": {"Vzz_1e21_V_per_m2": 2.93, "asymmetry": 0.07, "isotope": "2H", "quadrupole_coupling_size_MHz": 0.202, "highest_NQR_line_MHz": 0.155}, "H2": {"Vzz_1e21_V_per_m2": 2.84, "asymmetry": 0.08, "isotope": "2H", "quadrupole_coupling_size_MHz": 0.196, "highest_NQR_line_MHz": 0.151}, "H3": {"Vzz_1e21_V_per_m2": 2.88, "asymmetry": 0.04, "isotope": "2H", "quadrupole_coupling_size_MHz": 0.199, "highest_NQR_line_MHz": 0.151}, "H4": {"Vzz_1e21_V_per_m2": 2.88, "asymmetry": 0.05, "isotope": "2H", "quadrupole_coupling_size_MHz": 0.199, "highest_NQR_line_MHz": 0.152}, "H5": {"Vzz_1e21_V_per_m2": 2.84, "asymmetry": 0.04, "isotope": "2H", "quadrupole_coupling_size_MHz": 0.197, "highest_NQR_line_MHz": 0.149}, "H6": {"Vzz_1e21_V_per_m2": 2.82, "asymmetry": 0.08, "isotope": "2H", "quadrupole_coupling_size_MHz": 0.195, "highest_NQR_line_MHz": 0.15}, "H7": {"Vzz_1e21_V_per_m2": 2.82, "asymmetry": 0.08, "isotope": "2H", "quadrupole_coupling_size_MHz": 0.195, "highest_NQR_line_MHz": 0.15}, "H8": {"Vzz_1e21_V_per_m2": 2.86, "asymmetry": 0.07, "isotope": "2H", "quadrupole_coupling_size_MHz": 0.198, "highest_NQR_line_MHz": 0.152}, "O1": {"Vzz_1e21_V_per_m2": -21.7, "asymmetry": 0.72, "isotope": "17O", "quadrupole_coupling_size_MHz": 13.4, "highest_NQR_line_MHz": 3.73}, "O2": {"Vzz_1e21_V_per_m2": -20.3, "asymmetry": 0.84, "isotope": "17O", "quadrupole_coupling_size_MHz": 12.6, "highest_NQR_line_MHz": 3.42}, "N": {"Vzz_1e21_V_per_m2": -2.23, "asymmetry": 0.42, "isotope": "14N", "quadrupole_coupling_size_MHz": 1.1, "highest_NQR_line_MHz": 0.943}, "S1": {"Vzz_1e21_V_per_m2": -24.8, "asymmetry": 0.79, "isotope": "33S", "quadrupole_coupling_size_MHz": 41.6, "highest_NQR_line_MHz": 22.9}, "S2": {"Vzz_1e21_V_per_m2": -25.1, "asymmetry": 0.74, "isotope": "33S", "quadrupole_coupling_size_MHz": 42.2, "highest_NQR_line_MHz": 22.9}, "Cl": {"Vzz_1e21_V_per_m2": 34.3, "asymmetry": 0.1, "Vzz_axis": "towards a neighbouring C", "isotope": "35Cl", "quadrupole_coupling_size_MHz": 67.8, "highest_NQR_line_MHz": 34.0}}}, "ground_state": {"method": "r²SCAN+rVV10", "program": "dft", "energy_above_hull_meV_per_atom": 387, "magnetic_order": "none"}, "notes_on_the_results": {"notes": ["By Löwdin's projections, Cl's p orbital along the axis of Vzz holds 1.28 electrons, and the two across it 1.94 each on average. These counts move charge from anions to cations, so they compare only between sites with like neighbours, and to about 0.03 electron. In our tests such counts followed large changes of a gradient, but not always those of about 10%.", "Where the asymmetry is near 1, Vzz's sign and axis say little.", "The remaining notes are on the crystal's structure and ground state.", "In our tests on crystals of molecules, so narrow a gap in r²SCAN+rVV10 was typically 25 to 40% narrower than HSE06's, which may itself be too narrow."]}, "run_times": {"this_property": ["r²SCAN+rVV10 single point with electric field gradients (52 atoms, 80 k-points): 31 s on 16 vCPUs (AMD EPYC).", "r²SCAN+rVV10 single point (52 atoms, 80 k-points): 38 s on 16 vCPUs (AMD EPYC).", "Together these used 18 vCPU-minutes."]}}